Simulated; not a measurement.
{"material": "amorphous Sr₀.₇Hf₀.₃O₁.₃ on GaN", "family": "amorphous insulators on GaN and silicon carbide", "design": {"channel": "GaN", "host": "Sr", "guest": "Hf", "share": 0.3, "nitrogen": 0}, "what": "one periodic stack of amorphous Sr₀.₇Hf₀.₃O₁.₃ and GaN(0001), with two interfaces", "formula": "Ga120Hf14Sr32H18N120O69", "method": "Quenched from the melt with the learned potential PET-MAD, and partly relaxed in r²SCAN with the channel's inner planes held. The barriers use this stack's line-up, HSE06 edges for the channel, and dielectric-dependent PBE0 edges for the vibrating glass. The channel is two mirrored halves, whose backs are capped with hydrogen and face each other across a gap.", "check_against_measurements": {"summary": "Barriers for holes were compared with 18 photoemission values from three groups, mostly of simple oxides on GaN. A change of insulator within one group's values was 0.63 eV off, against 1.03 eV for predicting no change, but among the metal oxides alone it was hardly better than predicting no change. Barriers for electrons failed the same check (1.6 eV off, no better than no change), and oxynitrides, the interface's own dipole and the other properties are unchecked.", "properties": {"barrier for holes": {"bar": "missed, with an error in a change of 0.63 eV, where 0.5 was allowed and predicting no change gives 1.03", "least_change_taken_as_resolved": "0.65 eV"}}, "failed": {"barrier for electrons": "an error in a change of 1.63 eV, against a bar of 0.50 and 1.60 for predicting no change"}}, "known_limit": "Against 12 measured cases on GaN and SiC, ten of this method's conduction edges were within about 0.8 eV, as often high as low. MgO's was about 3 eV too low, and that of an oxide of Al and Ti 1.5 eV too high. So a change in the barrier for electrons between insulators was no better than predicting none.", "caveats": ["By our own rule, a cell is partly crystallised if its cations' strongest Bragg peak is over half a perfect crystal's. Glassy ones have 0.15 to 0.4 of it, and some lie between.", "The hybrid's gaps of these glasses can miss those of real films by about 2 eV either way. Silica's is 9.9 eV against a measured 8.9 (Afanas'ev and Stesmans, 2000), and MgO's barriers on GaN are 2.3 eV for holes and 0.1 for electrons, against a measured 1.2 and 2.8 (Supardan and colleagues, 2019)."], "quench_ps": 13.8, "partly_crystallised": false, "strongest_bragg_peak_of_the_cations": 0.296, "barriers_ev": {"electrons": 1.781, "holes": 0.389}, "r2scan_gap_at_one_k_point_ev": 1.492, "largest_force_left_ev_angstrom": 0.723, "structure_from_learned_potential": {"lattice_angstrom": [[9.567, 5.524, 0.0], [-9.567, 5.524, 0.0], [0.0, 0.0, 49.811]], "sites_fractional": [["Ga", 0.0018, 0.5023, 0.5535], ["Ga", 0.1713, 0.8357, 0.5669], ["Ga", 0.99, 0.9984, 0.5665], ["Ga", 0.1744, 0.3576, 0.5606], ["Ga", 0.3189, 0.6466, 0.5615], ["Ga", 0.3269, 0.1735, 0.568], ["Ga", 0.505, 0.4985, 0.5528], ["Ga", 0.6508, 0.8235, 0.5658], ["Ga", 0.5004, 0.0037, 0.5683], ["Ga", 0.6631, 0.3324, 0.5651], ["Ga", 0.8442, 0.6706, 0.5652], ["Ga", 0.8367, 0.1758, 0.5646], ["N", 0.1673, 0.6708, 0.5488], ["N", 0.3342, 0.0077, 0.5535], ["N", 0.1594, 0.1745, 0.5529], ["N", 0.3433, 0.5027, 0.5457], ["N", 0.4859, 0.8269, 0.5522], ["N", 0.497, 0.3278, 0.5498], ["N", 0.6735, 0.6685, 0.551], ["N", 0.8214, 0.9963, 0.5525], ["N", 0.6656, 0.1676, 0.5517], ["N", 0.8319, 0.4996, 0.5501], ["N", 0.0054, 0.8396, 0.5518], ["N", 0.0009, 0.3354, 0.5477], ["Ga", 0.1692, 0.6706, 0.5098], ["Ga", 0.3342, 0.0013, 0.5134], ["Ga", 0.1658, 0.1664, 0.5127], ["Ga", 0.3327, 0.5003, 0.5078], ["Ga", 0.4989, 0.8342, 0.5124], ["Ga", 0.4989, 0.3283, 0.5104], ["Ga", 0.671, 0.671, 0.5106], ["Ga", 0.8322, 0.9996, 0.5126], ["Ga", 0.666, 0.1657, 0.5124], ["Ga", 0.83, 0.4997, 0.5105], ["Ga", 0.0021, 0.8352, 0.5124], ["Ga", 0.9991, 0.3306, 0.5091], ["N", 0.0, 0.5, 0.4983], ["N", 0.1667, 0.8333, 0.4983], ["N", 0.0, 0.0, 0.4983], ["N", 0.1667, 0.3333, 0.4983], ["N", 0.3333, 0.6667, 0.4983], ["N", 0.3333, 0.1667, 0.4983], ["N", 0.5, 0.5, 0.4983], ["N", 0.6667, 0.8333, 0.4983], ["N", 0.5, 0.0, 0.4983], ["N", 0.6667, 0.3333, 0.4983], ["N", 0.8333, 0.6667, 0.4983], ["N", 0.8333, 0.1667, 0.4983], ["Ga", 0.0, 0.5, 0.459], ["Ga", 0.1667, 0.8333, 0.459], ["Ga", 0.0, 0.0, 0.459], ["Ga", 0.1667, 0.3333, 0.459], ["Ga", 0.3333, 0.6667, 0.459], ["Ga", 0.3333, 0.1667, 0.459], ["Ga", 0.5, 0.5, 0.459], ["Ga", 0.6667, 0.8333, 0.459], ["Ga", 0.5, 0.0, 0.459], ["Ga", 0.6667, 0.3333, 0.459], ["Ga", 0.8333, 0.6667, 0.459], ["Ga", 0.8333, 0.1667, 0.459], ["N", 0.1667, 0.6667, 0.4462], ["N", 0.3333, 1.0, 0.4462], ["N", 0.1667, 0.1667, 0.4462], ["N", 0.3333, 0.5, 0.4462], ["N", 0.5, 0.8333, 0.4462], ["N", 0.5, 0.3333, 0.4462], ["N", 0.6667, 0.6667, 0.4462], ["N", 0.8333, 1.0, 0.4462], ["N", 0.6667, 0.1667, 0.4462], ["N", 0.8333, 0.5, 0.4462], ["N", 0.0, 0.8333, 0.4462], ["N", 1.0, 0.3333, 0.4462], ["Ga", 0.1667, 0.6667, 0.4069], ["Ga", 0.3333, 1.0, 0.4069], ["Ga", 0.1667, 0.1667, 0.4069], ["Ga", 0.3333, 0.5, 0.4069], ["Ga", 0.5, 0.8333, 0.4069], ["Ga", 0.5, 0.3333, 0.4069], ["Ga", 0.6667, 0.6667, 0.4069], ["Ga", 0.8333, 1.0, 0.4069], ["Ga", 0.6667, 0.1667, 0.4069], ["Ga", 0.8333, 0.5, 0.4069], ["Ga", 0.0, 0.8333, 0.4069], ["Ga", 1.0, 0.3333, 0.4069], ["N", 0.0, 0.5, 0.394], ["N", 0.1667, 0.8333, 0.394], ["N", 0.0, 0.0, 0.394], ["N", 0.1667, 0.3333, 0.394], ["N", 0.3333, 0.6667, 0.394], ["N", 0.3333, 0.1667, 0.394], ["N", 0.5, 0.5, 0.394], ["N", 0.6667, 0.8333, 0.394], ["N", 0.5, 0.0, 0.394], ["N", 0.6667, 0.3333, 0.394], ["N", 0.8333, 0.6667, 0.394], ["N", 0.8333, 0.1667, 0.394], ["Ga", 0.0, 0.5, 0.3547], ["Ga", 0.1667, 0.8333, 0.3547], ["Ga", 0.0, 0.0, 0.3547], ["Ga", 0.1667, 0.3333, 0.3547], ["Ga", 0.3333, 0.6667, 0.3547], ["Ga", 0.3333, 0.1667, 0.3547], ["Ga", 0.5, 0.5, 0.3547], ["Ga", 0.6667, 0.8333, 0.3547], ["Ga", 0.5, 0.0, 0.3547], ["Ga", 0.6667, 0.3333, 0.3547], ["Ga", 0.8333, 0.6667, 0.3547], ["Ga", 0.8333, 0.1667, 0.3547], ["N", 0.1667, 0.6667, 0.3419], ["N", 0.3333, 1.0, 0.3419], ["N", 0.1667, 0.1667, 0.3419], ["N", 0.3333, 0.5, 0.3419], ["N", 0.5, 0.8333, 0.3419], ["N", 0.5, 0.3333, 0.3419], ["N", 0.6667, 0.6667, 0.3419], ["N", 0.8333, 1.0, 0.3419], ["N", 0.6667, 0.1667, 0.3419], ["N", 0.8333, 0.5, 0.3419], ["N", 0.0, 0.8333, 0.3419], ["N", 1.0, 0.3333, 0.3419], ["H", 0.3333, 1.0, 0.3214], ["H", 0.1667, 0.1667, 0.3214], ["H", 0.3333, 0.5, 0.3214], ["H", 0.5, 0.8333, 0.3214], ["H", 0.6667, 0.6667, 0.3214], ["H", 0.6667, 0.1667, 0.3214], ["H", 0.8333, 0.5, 0.3214], ["H", 0.0, 0.8333, 0.3214], ["H", 1.0, 0.3333, 0.3214], ["Ga", 0.0008, 0.5013, 0.9965], ["Ga", 0.1627, 0.8282, 0.0081], ["Ga", 0.0144, 0.0072, 0.9978], ["Ga", 0.1674, 0.337, 0.997], ["Ga", 0.3451, 0.6743, 0.0004], ["Ga", 0.3495, 0.1603, 0.0025], ["Ga", 0.499, 0.4994, 0.999], ["Ga", 0.6738, 0.843, 0.0094], ["Ga", 0.4965, 0.0189, 0.9996], ["Ga", 0.6729, 0.3402, 0.9965], ["Ga", 0.8288, 0.6693, 0.998], ["Ga", 0.8212, 0.1567, 0.9977], ["N", 0.1705, 0.664, 0.0124], ["N", 0.3269, 0.9895, 0.017], ["N", 0.1809, 0.1728, 0.0116], ["N", 0.3344, 0.5034, 0.0124], ["N", 0.5062, 0.849, 0.0127], ["N", 0.5074, 0.3379, 0.0128], ["N", 0.6637, 0.6687, 0.0136], ["N", 0.8465, 0.0058, 0.0135], ["N", 0.6676, 0.174, 0.0127], ["N", 0.8391, 0.508, 0.0114], ["N", 0.9975, 0.8331, 0.0125], ["N", 0.994, 0.3301, 0.0102], ["Ga", 0.1662, 0.6634, 0.0526], ["Ga", 0.3339, 0.0003, 0.0549], ["Ga", 0.169, 0.1685, 0.0512], ["Ga", 0.3332, 0.499, 0.0515], ["Ga", 0.4982, 0.8354, 0.0529], ["Ga", 0.5024, 0.3346, 0.0518], ["Ga", 0.666, 0.6639, 0.053], ["Ga", 0.8384, 0.0046, 0.0529], ["Ga", 0.6676, 0.1688, 0.0516], ["Ga", 0.8341, 0.5003, 0.0508], ["Ga", 0.9971, 0.8334, 0.0525], ["Ga", 0.9992, 0.3331, 0.0504], ["N", 0.0, 0.5, 0.065], ["N", 0.1667, 0.8333, 0.065], ["N", 0.0, 0.0, 0.065], ["N", 0.1667, 0.3333, 0.065], ["N", 0.3333, 0.6667, 0.065], ["N", 0.3333, 0.1667, 0.065], ["N", 0.5, 0.5, 0.065], ["N", 0.6667, 0.8333, 0.065], ["N", 0.5, 0.0, 0.065], ["N", 0.6667, 0.3333, 0.065], ["N", 0.8333, 0.6667, 0.065], ["N", 0.8333, 0.1667, 0.065], ["Ga", 0.0, 0.5, 0.1043], ["Ga", 0.1667, 0.8333, 0.1043], ["Ga", 0.0, 0.0, 0.1043], ["Ga", 0.1667, 0.3333, 0.1043], ["Ga", 0.3333, 0.6667, 0.1043], ["Ga", 0.3333, 0.1667, 0.1043], ["Ga", 0.5, 0.5, 0.1043], ["Ga", 0.6667, 0.8333, 0.1043], ["Ga", 0.5, 0.0, 0.1043], ["Ga", 0.6667, 0.3333, 0.1043], ["Ga", 0.8333, 0.6667, 0.1043], ["Ga", 0.8333, 0.1667, 0.1043], ["N", 0.1667, 0.6667, 0.1171], ["N", 0.3333, 1.0, 0.1171], ["N", 0.1667, 0.1667, 0.1171], ["N", 0.3333, 0.5, 0.1171], ["N", 0.5, 0.8333, 0.1171], ["N", 0.5, 0.3333, 0.1171], ["N", 0.6667, 0.6667, 0.1171], ["N", 0.8333, 1.0, 0.1171], ["N", 0.6667, 0.1667, 0.1171], ["N", 0.8333, 0.5, 0.1171], ["N", 0.0, 0.8333, 0.1171], ["N", 1.0, 0.3333, 0.1171], ["Ga", 0.1667, 0.6667, 0.1564], ["Ga", 0.3333, 1.0, 0.1564], ["Ga", 0.1667, 0.1667, 0.1564], ["Ga", 0.3333, 0.5, 0.1564], ["Ga", 0.5, 0.8333, 0.1564], ["Ga", 0.5, 0.3333, 0.1564], ["Ga", 0.6667, 0.6667, 0.1564], ["Ga", 0.8333, 1.0, 0.1564], ["Ga", 0.6667, 0.1667, 0.1564], ["Ga", 0.8333, 0.5, 0.1564], ["Ga", 0.0, 0.8333, 0.1564], ["Ga", 1.0, 0.3333, 0.1564], ["N", 0.0, 0.5, 0.1693], ["N", 0.1667, 0.8333, 0.1693], ["N", 0.0, 0.0, 0.1693], ["N", 0.1667, 0.3333, 0.1693], ["N", 0.3333, 0.6667, 0.1693], ["N", 0.3333, 0.1667, 0.1693], ["N", 0.5, 0.5, 0.1693], ["N", 0.6667, 0.8333, 0.1693], ["N", 0.5, 0.0, 0.1693], ["N", 0.6667, 0.3333, 0.1693], ["N", 0.8333, 0.6667, 0.1693], ["N", 0.8333, 0.1667, 0.1693], ["Ga", 0.0, 0.5, 0.2086], ["Ga", 0.1667, 0.8333, 0.2086], ["Ga", 0.0, 0.0, 0.2086], ["Ga", 0.1667, 0.3333, 0.2086], ["Ga", 0.3333, 0.6667, 0.2086], ["Ga", 0.3333, 0.1667, 0.2086], ["Ga", 0.5, 0.5, 0.2086], ["Ga", 0.6667, 0.8333, 0.2086], ["Ga", 0.5, 0.0, 0.2086], ["Ga", 0.6667, 0.3333, 0.2086], ["Ga", 0.8333, 0.6667, 0.2086], ["Ga", 0.8333, 0.1667, 0.2086], ["N", 0.1667, 0.6667, 0.2214], ["N", 0.3333, 1.0, 0.2214], ["N", 0.1667, 0.1667, 0.2214], ["N", 0.3333, 0.5, 0.2214], ["N", 0.5, 0.8333, 0.2214], ["N", 0.5, 0.3333, 0.2214], ["N", 0.6667, 0.6667, 0.2214], ["N", 0.8333, 1.0, 0.2214], ["N", 0.6667, 0.1667, 0.2214], ["N", 0.8333, 0.5, 0.2214], ["N", 0.0, 0.8333, 0.2214], ["N", 1.0, 0.3333, 0.2214], ["H", 0.3333, 1.0, 0.2419], ["H", 0.1667, 0.1667, 0.2419], ["H", 0.3333, 0.5, 0.2419], ["H", 0.5, 0.8333, 0.2419], ["H", 0.6667, 0.6667, 0.2419], ["H", 0.6667, 0.1667, 0.2419], ["H", 0.8333, 0.5, 0.2419], ["H", 0.0, 0.8333, 0.2419], ["H", 1.0, 0.3333, 0.2419], ["Hf", 0.7705, 0.5454, 0.6708], ["Sr", 0.1822, 0.2987, 0.6864], ["Sr", 0.0047, 0.241, 0.7991], ["O", 0.1061, 0.0272, 0.6789], ["Hf", 0.671, 0.5081, 0.9367], ["O", 0.1851, 0.3595, 0.7365], ["Sr", 0.1393, 0.6291, 0.6913], ["Sr", 0.332, 0.875, 0.8852], ["Hf", 0.2997, 0.9139, 0.7562], ["Sr", 0.6183, 0.2115, 0.7771], ["O", 0.384, 0.7143, 0.9641], ["O", 0.7718, 0.7249, 0.6596], ["O", 0.1807, 0.799, 0.6021], ["O", 0.2387, 0.8578, 0.714], ["O", 0.2164, 0.8338, 0.9296], ["O", 0.3429, 0.6273, 0.8428], ["Sr", 0.1091, 0.2316, 0.6161], ["O", 0.3402, 0.2537, 0.7103], ["O", 0.8036, 0.534, 0.7813], ["O", 0.7527, 0.0794, 0.9644], ["O", 0.5454, 0.8685, 0.9044], ["O", 0.4194, 0.0859, 0.6789], ["O", 0.5252, 0.0073, 0.6049], ["O", 0.0938, 0.5412, 0.7422], ["Sr", 0.8972, 0.4574, 0.6173], ["O", 0.3792, 0.015, 0.791], ["Sr", 0.1893, 0.0027, 0.8152], ["O", 0.5047, 0.3253, 0.7564], ["Sr", 0.9571, 0.9199, 0.7621], ["O", 0.0191, 0.3729, 0.6961], ["O", 0.9624, 0.0041, 0.8174], ["O", 0.758, 0.3405, 0.6602], ["O", 0.122, 0.3615, 0.8412], ["Sr", 0.8623, 0.9332, 0.6876], ["Sr", 0.4782, 0.9129, 0.6946], ["O", 0.0871, 0.5357, 0.8046], ["Hf", 0.4167, 0.257, 0.8793], ["O", 0.9295, 0.124, 0.7513], ["Sr", 0.0194, 0.8349, 0.6306], ["O", 0.8435, 0.5822, 0.9128], ["Sr", 0.753, 0.6287, 0.872], ["Hf", 0.1292, 0.5555, 0.8432], ["O", 0.497, 0.1271, 0.8775], ["Hf", 0.9624, 0.3052, 0.7364], ["O", 0.2188, 0.5004, 0.5897], ["O", 0.7749, 0.2127, 0.7158], ["O", 0.7039, 0.0221, 0.6708], ["Hf", 0.256, 0.0438, 0.7017], ["O", 0.0425, 0.547, 0.9602], ["O", 0.4235, 0.6732, 0.7216], ["Hf", 0.2989, 0.5774, 0.7506], ["Hf", 0.3059, 0.273, 0.7535], ["Hf", 0.7588, 0.9185, 0.8216], ["O", 0.795, 0.1719, 0.9025], ["Sr", 0.9637, 0.1535, 0.9379], ["O", 0.6729, 0.0263, 0.8049], ["Sr", 0.5796, 0.2779, 0.7116], ["O", 0.9708, 0.9964, 0.6031], ["O", 0.5992, 0.7723, 0.601], ["O", 0.7094, 0.3702, 0.9605], ["O", 0.7575, 0.8192, 0.7278], ["O", 0.3673, 0.6951, 0.6655], ["Hf", 0.8362, 0.2304, 0.6768], ["O", 0.8879, 0.2314, 0.5994], ["Sr", 0.5403, 0.6307, 0.6862], ["Sr", 0.6203, 0.5713, 0.6156], ["O", 0.5323, 0.328, 0.917], ["Sr", 0.3193, 0.257, 0.9455], ["O", 0.9387, 0.4708, 0.8623], ["Sr", 0.436, 0.6087, 0.8843], ["O", 0.5104, 0.495, 0.9627], ["O", 0.8161, 0.08, 0.8529], ["O", 0.8793, 0.9516, 0.9059], ["Sr", 0.654, 0.9266, 0.7544], ["O", 0.2126, 0.2146, 0.7888], ["O", 0.8, 0.6894, 0.9627], ["O", 0.0917, 0.7859, 0.7723], ["O", 0.497, 0.0335, 0.7401], ["O", 0.2874, 0.182, 0.8474], ["O", 0.626, 0.6333, 0.913], ["Sr", 0.737, 0.2398, 0.8563], ["O", 0.9763, 0.1969, 0.6559], ["Sr", 0.6182, 0.7784, 0.9457], ["O", 0.2133, 0.5903, 0.9057], ["Sr", 0.4054, 0.8321, 0.8145], ["O", 0.218, 0.0507, 0.7444], ["Sr", 0.3552, 0.4158, 0.8219], ["O", 0.3235, 0.2161, 0.6032], ["O", 0.5689, 0.4459, 0.6571], ["Sr", 0.5984, 0.1475, 0.9327], ["Sr", 0.6532, 0.5897, 0.7569], ["O", 0.9721, 0.6228, 0.6582], ["O", 0.6835, 0.8057, 0.857], ["O", 0.0432, 0.0168, 0.962], ["O", 0.4386, 0.1135, 0.9731], ["Hf", 0.2198, 0.6683, 0.9411], ["Sr", 0.0714, 0.1569, 0.8646], ["O", 0.6622, 0.3641, 0.6006], ["Sr", 0.4994, 0.2008, 0.6329], ["O", 0.8529, 0.6554, 0.6012], ["Hf", 0.9903, 0.5711, 0.775], ["O", 0.7273, 0.5307, 0.7084], ["Sr", 0.3672, 0.7597, 0.6202], ["O", 0.7144, 0.7997, 0.789], ["O", 0.5185, 0.4467, 0.8622], ["O", 0.3479, 0.7606, 0.7687], ["O", 0.2004, 0.7732, 0.8451], ["O", 0.3937, 0.4955, 0.7716], ["Hf", 0.7343, 0.9669, 0.8865], ["O", 0.1635, 0.3373, 0.961], ["Sr", 0.9452, 0.443, 0.9094], ["Sr", 0.9893, 0.8279, 0.9317], ["Sr", 0.7487, 0.005, 0.622], ["O", 0.2457, 0.218, 0.9009], ["O", 0.8853, 0.3409, 0.7698]]}, "structure_after_r2scan": {"lattice_angstrom": [[9.567, 5.524, 0.0], [-9.567, 5.524, 0.0], [0.0, 0.0, 49.811]], "sites_fractional": [["Ga", 0.0036, 0.5026, 0.5545], ["Ga", 0.1725, 0.8366, 0.567], ["Ga", 0.992, 0.9985, 0.5667], ["Ga", 0.1742, 0.3572, 0.5612], ["Ga", 0.3198, 0.6476, 0.5618], ["Ga", 0.3293, 0.1741, 0.568], ["Ga", 0.5058, 0.4987, 0.554], ["Ga", 0.6521, 0.8232, 0.5655], ["Ga", 0.5025, 0.005, 0.5679], ["Ga", 0.6653, 0.3335, 0.5654], ["Ga", 0.8465, 0.6711, 0.5652], ["Ga", 0.8388, 0.1764, 0.5645], ["N", 0.1684, 0.6712, 0.5489], ["N", 0.3357, 0.0083, 0.5533], ["N", 0.1611, 0.1751, 0.5531], ["N", 0.3441, 0.5027, 0.5461], ["N", 0.4873, 0.8272, 0.5521], ["N", 0.4988, 0.3288, 0.55], ["N", 0.6746, 0.6682, 0.5509], ["N", 0.8231, 0.9966, 0.5525], ["N", 0.6681, 0.1691, 0.5515], ["N", 0.8339, 0.5002, 0.5501], ["N", 0.007, 0.8403, 0.5517], ["N", 0.0023, 0.336, 0.5476], ["Ga", 0.169, 0.6705, 0.5101], ["Ga", 0.3344, 0.0015, 0.5135], ["Ga", 0.1658, 0.1666, 0.513], ["Ga", 0.3331, 0.5004, 0.5083], ["Ga", 0.4987, 0.8341, 0.5125], ["Ga", 0.4991, 0.3288, 0.5108], ["Ga", 0.6709, 0.6705, 0.5109], ["Ga", 0.8324, 0.9997, 0.5128], ["Ga", 0.6663, 0.1661, 0.5125], ["Ga", 0.8306, 0.4998, 0.5108], ["Ga", 0.0023, 0.8354, 0.5126], ["Ga", 0.9992, 0.331, 0.5093], ["N", 0.0, 0.5, 0.4983], ["N", 0.1667, 0.8333, 0.4983], ["N", 0.0, 0.0, 0.4983], ["N", 0.1667, 0.3333, 0.4983], ["N", 0.3333, 0.6667, 0.4983], ["N", 0.3333, 0.1667, 0.4983], ["N", 0.5, 0.5, 0.4983], ["N", 0.6667, 0.8333, 0.4983], ["N", 0.5, 0.0, 0.4983], ["N", 0.6667, 0.3333, 0.4983], ["N", 0.8333, 0.6667, 0.4983], ["N", 0.8333, 0.1667, 0.4983], ["Ga", 0.0, 0.5, 0.459], ["Ga", 0.1667, 0.8333, 0.459], ["Ga", 0.0, 0.0, 0.459], ["Ga", 0.1667, 0.3333, 0.459], ["Ga", 0.3333, 0.6667, 0.459], ["Ga", 0.3333, 0.1667, 0.459], ["Ga", 0.5, 0.5, 0.459], ["Ga", 0.6667, 0.8333, 0.459], ["Ga", 0.5, 0.0, 0.459], ["Ga", 0.6667, 0.3333, 0.459], ["Ga", 0.8333, 0.6667, 0.459], ["Ga", 0.8333, 0.1667, 0.459], ["N", 0.1667, 0.6667, 0.4462], ["N", 0.3333, 1.0, 0.4462], ["N", 0.1667, 0.1667, 0.4462], ["N", 0.3333, 0.5, 0.4462], ["N", 0.5, 0.8333, 0.4462], ["N", 0.5, 0.3333, 0.4462], ["N", 0.6667, 0.6667, 0.4462], ["N", 0.8333, 1.0, 0.4462], ["N", 0.6667, 0.1667, 0.4462], ["N", 0.8333, 0.5, 0.4462], ["N", 0.0, 0.8333, 0.4462], ["N", 1.0, 0.3333, 0.4462], ["Ga", 0.1667, 0.6667, 0.4069], ["Ga", 0.3333, 1.0, 0.4069], ["Ga", 0.1667, 0.1667, 0.4069], ["Ga", 0.3333, 0.5, 0.4069], ["Ga", 0.5, 0.8333, 0.4069], ["Ga", 0.5, 0.3333, 0.4069], ["Ga", 0.6667, 0.6667, 0.4069], ["Ga", 0.8333, 1.0, 0.4069], ["Ga", 0.6667, 0.1667, 0.4069], ["Ga", 0.8333, 0.5, 0.4069], ["Ga", 0.0, 0.8333, 0.4069], ["Ga", 1.0, 0.3333, 0.4069], ["N", 0.0, 0.5, 0.394], ["N", 0.1667, 0.8333, 0.394], ["N", 0.0, 0.0, 0.394], ["N", 0.1667, 0.3333, 0.394], ["N", 0.3333, 0.6667, 0.394], ["N", 0.3333, 0.1667, 0.394], ["N", 0.5, 0.5, 0.394], ["N", 0.6667, 0.8333, 0.394], ["N", 0.5, 0.0, 0.394], ["N", 0.6667, 0.3333, 0.394], ["N", 0.8333, 0.6667, 0.394], ["N", 0.8333, 0.1667, 0.394], ["Ga", 0.0, 0.5, 0.3547], ["Ga", 0.1667, 0.8333, 0.3547], ["Ga", 0.0, 0.0, 0.3547], ["Ga", 0.1667, 0.3333, 0.3547], ["Ga", 0.3333, 0.6667, 0.3547], ["Ga", 0.3333, 0.1667, 0.3547], ["Ga", 0.5, 0.5, 0.3547], ["Ga", 0.6667, 0.8333, 0.3547], ["Ga", 0.5, 0.0, 0.3547], ["Ga", 0.6667, 0.3333, 0.3547], ["Ga", 0.8333, 0.6667, 0.3547], ["Ga", 0.8333, 0.1667, 0.3547], ["N", 0.1667, 0.6667, 0.3419], ["N", 0.3333, 1.0, 0.3419], ["N", 0.1667, 0.1667, 0.3419], ["N", 0.3333, 0.5, 0.3419], ["N", 0.5, 0.8333, 0.3419], ["N", 0.5, 0.3333, 0.3419], ["N", 0.6667, 0.6667, 0.3419], ["N", 0.8333, 1.0, 0.3419], ["N", 0.6667, 0.1667, 0.3419], ["N", 0.8333, 0.5, 0.3419], ["N", 0.0, 0.8333, 0.3419], ["N", 1.0, 0.3333, 0.3419], ["H", 0.3333, 1.0, 0.3214], ["H", 0.1667, 0.1667, 0.3214], ["H", 0.3333, 0.5, 0.3214], ["H", 0.5, 0.8333, 0.3214], ["H", 0.6667, 0.6667, 0.3214], ["H", 0.6667, 0.1667, 0.3214], ["H", 0.8333, 0.5, 0.3214], ["H", 0.0, 0.8333, 0.3214], ["H", 1.0, 0.3333, 0.3214], ["Ga", 0.9998, 0.4999, 0.9966], ["Ga", 0.1634, 0.827, 0.0077], ["Ga", 0.0152, 0.0037, 0.9979], ["Ga", 0.1654, 0.3335, 0.9967], ["Ga", 0.3439, 0.6711, 0.0004], ["Ga", 0.3494, 0.1577, 0.0021], ["Ga", 0.4983, 0.4958, 0.9987], ["Ga", 0.6744, 0.8453, 0.0076], ["Ga", 0.4962, 0.0156, 0.9994], ["Ga", 0.6731, 0.3363, 0.9967], ["Ga", 0.8277, 0.6661, 0.9979], ["Ga", 0.8201, 0.1535, 0.9981], ["N", 0.1703, 0.6623, 0.0126], ["N", 0.3272, 0.9881, 0.0171], ["N", 0.181, 0.1707, 0.0116], ["N", 0.3336, 0.4998, 0.0122], ["N", 0.5049, 0.8464, 0.0126], ["N", 0.5076, 0.3351, 0.0128], ["N", 0.6628, 0.6691, 0.0129], ["N", 0.8484, 0.0044, 0.0137], ["N", 0.6667, 0.1705, 0.013], ["N", 0.8381, 0.5055, 0.0115], ["N", 0.9969, 0.8297, 0.0126], ["N", 0.9932, 0.3286, 0.0103], ["Ga", 0.1663, 0.6634, 0.0525], ["Ga", 0.3339, 0.0001, 0.0547], ["Ga", 0.1691, 0.1683, 0.0509], ["Ga", 0.333, 0.4984, 0.0513], ["Ga", 0.4986, 0.8355, 0.0525], ["Ga", 0.5023, 0.3342, 0.0517], ["Ga", 0.6658, 0.6646, 0.0523], ["Ga", 0.838, 0.0037, 0.0528], ["Ga", 0.6673, 0.1684, 0.0516], ["Ga", 0.834, 0.5001, 0.0507], ["Ga", 0.9971, 0.833, 0.0523], ["Ga", 0.9989, 0.3327, 0.0503], ["N", 0.0, 0.5, 0.065], ["N", 0.1667, 0.8333, 0.065], ["N", 0.0, 0.0, 0.065], ["N", 0.1667, 0.3333, 0.065], ["N", 0.3333, 0.6667, 0.065], ["N", 0.3333, 0.1667, 0.065], ["N", 0.5, 0.5, 0.065], ["N", 0.6667, 0.8333, 0.065], ["N", 0.5, 0.0, 0.065], ["N", 0.6667, 0.3333, 0.065], ["N", 0.8333, 0.6667, 0.065], ["N", 0.8333, 0.1667, 0.065], ["Ga", 0.0, 0.5, 0.1043], ["Ga", 0.1667, 0.8333, 0.1043], ["Ga", 0.0, 0.0, 0.1043], ["Ga", 0.1667, 0.3333, 0.1043], ["Ga", 0.3333, 0.6667, 0.1043], ["Ga", 0.3333, 0.1667, 0.1043], ["Ga", 0.5, 0.5, 0.1043], ["Ga", 0.6667, 0.8333, 0.1043], ["Ga", 0.5, 0.0, 0.1043], ["Ga", 0.6667, 0.3333, 0.1043], ["Ga", 0.8333, 0.6667, 0.1043], ["Ga", 0.8333, 0.1667, 0.1043], ["N", 0.1667, 0.6667, 0.1171], ["N", 0.3333, 1.0, 0.1171], ["N", 0.1667, 0.1667, 0.1171], ["N", 0.3333, 0.5, 0.1171], ["N", 0.5, 0.8333, 0.1171], ["N", 0.5, 0.3333, 0.1171], ["N", 0.6667, 0.6667, 0.1171], ["N", 0.8333, 1.0, 0.1171], ["N", 0.6667, 0.1667, 0.1171], ["N", 0.8333, 0.5, 0.1171], ["N", 0.0, 0.8333, 0.1171], ["N", 1.0, 0.3333, 0.1171], ["Ga", 0.1667, 0.6667, 0.1564], ["Ga", 0.3333, 1.0, 0.1564], ["Ga", 0.1667, 0.1667, 0.1564], ["Ga", 0.3333, 0.5, 0.1564], ["Ga", 0.5, 0.8333, 0.1564], ["Ga", 0.5, 0.3333, 0.1564], ["Ga", 0.6667, 0.6667, 0.1564], ["Ga", 0.8333, 1.0, 0.1564], ["Ga", 0.6667, 0.1667, 0.1564], ["Ga", 0.8333, 0.5, 0.1564], ["Ga", 0.0, 0.8333, 0.1564], ["Ga", 1.0, 0.3333, 0.1564], ["N", 0.0, 0.5, 0.1693], ["N", 0.1667, 0.8333, 0.1693], ["N", 0.0, 0.0, 0.1693], ["N", 0.1667, 0.3333, 0.1693], ["N", 0.3333, 0.6667, 0.1693], ["N", 0.3333, 0.1667, 0.1693], ["N", 0.5, 0.5, 0.1693], ["N", 0.6667, 0.8333, 0.1693], ["N", 0.5, 0.0, 0.1693], ["N", 0.6667, 0.3333, 0.1693], ["N", 0.8333, 0.6667, 0.1693], ["N", 0.8333, 0.1667, 0.1693], ["Ga", 0.0, 0.5, 0.2086], ["Ga", 0.1667, 0.8333, 0.2086], ["Ga", 0.0, 0.0, 0.2086], ["Ga", 0.1667, 0.3333, 0.2086], ["Ga", 0.3333, 0.6667, 0.2086], ["Ga", 0.3333, 0.1667, 0.2086], ["Ga", 0.5, 0.5, 0.2086], ["Ga", 0.6667, 0.8333, 0.2086], ["Ga", 0.5, 0.0, 0.2086], ["Ga", 0.6667, 0.3333, 0.2086], ["Ga", 0.8333, 0.6667, 0.2086], ["Ga", 0.8333, 0.1667, 0.2086], ["N", 0.1667, 0.6667, 0.2214], ["N", 0.3333, 1.0, 0.2214], ["N", 0.1667, 0.1667, 0.2214], ["N", 0.3333, 0.5, 0.2214], ["N", 0.5, 0.8333, 0.2214], ["N", 0.5, 0.3333, 0.2214], ["N", 0.6667, 0.6667, 0.2214], ["N", 0.8333, 1.0, 0.2214], ["N", 0.6667, 0.1667, 0.2214], ["N", 0.8333, 0.5, 0.2214], ["N", 0.0, 0.8333, 0.2214], ["N", 1.0, 0.3333, 0.2214], ["H", 0.3333, 1.0, 0.2419], ["H", 0.1667, 0.1667, 0.2419], ["H", 0.3333, 0.5, 0.2419], ["H", 0.5, 0.8333, 0.2419], ["H", 0.6667, 0.6667, 0.2419], ["H", 0.6667, 0.1667, 0.2419], ["H", 0.8333, 0.5, 0.2419], ["H", 0.0, 0.8333, 0.2419], ["H", 1.0, 0.3333, 0.2419], ["Hf", 0.7739, 0.5414, 0.6723], ["Sr", 0.1953, 0.3227, 0.6908], ["Sr", 0.0025, 0.23, 0.799], ["O", 0.1036, 0.0099, 0.6792], ["Hf", 0.6705, 0.4913, 0.9365], ["O", 0.1554, 0.3277, 0.7419], ["Sr", 0.1501, 0.6288, 0.6921], ["Sr", 0.334, 0.8487, 0.8836], ["Hf", 0.2974, 0.9015, 0.7561], ["Sr", 0.6005, 0.1919, 0.7817], ["O", 0.3821, 0.7046, 0.9642], ["O", 0.7797, 0.7229, 0.6603], ["O", 0.1839, 0.8024, 0.602], ["O", 0.2457, 0.8545, 0.7143], ["O", 0.2215, 0.8258, 0.9282], ["O", 0.3383, 0.6125, 0.8446], ["Sr", 0.1161, 0.2308, 0.6173], ["O", 0.3343, 0.247, 0.7128], ["O", 0.8013, 0.5375, 0.7835], ["O", 0.7435, 0.0593, 0.9662], ["O", 0.5425, 0.844, 0.9048], ["O", 0.424, 0.0899, 0.6804], ["O", 0.5304, 0.0102, 0.6041], ["O", 0.0768, 0.5248, 0.7437], ["Sr", 0.9031, 0.4575, 0.618], ["O", 0.37, 0.9876, 0.7928], ["Sr", 0.1798, 0.9552, 0.8192], ["O", 0.4997, 0.314, 0.7598], ["Sr", 0.9747, 0.928, 0.7685], ["O", 0.0112, 0.3678, 0.6989], ["O", 0.9577, 0.9821, 0.8179], ["O", 0.7612, 0.3379, 0.6601], ["O", 0.1223, 0.3436, 0.8409], ["Sr", 0.8595, 0.9294, 0.6893], ["Sr", 0.4952, 0.926, 0.6949], ["O", 0.0879, 0.5189, 0.8041], ["Hf", 0.4132, 0.2359, 0.8796], ["O", 0.9063, 0.0985, 0.7522], ["Sr", 0.023, 0.8337, 0.6324], ["O", 0.8419, 0.5635, 0.9128], ["Sr", 0.7476, 0.6046, 0.8716], ["Hf", 0.1247, 0.5348, 0.843], ["O", 0.4946, 0.1057, 0.8794], ["Hf", 0.9426, 0.2854, 0.7378], ["O", 0.2148, 0.5002, 0.5897], ["O", 0.7631, 0.1886, 0.7149], ["O", 0.7141, 0.0235, 0.6686], ["Hf", 0.2552, 0.0385, 0.7025], ["O", 0.0426, 0.549, 0.9607], ["O", 0.3516, 0.5888, 0.7159], ["Hf", 0.2749, 0.5493, 0.7509], ["Hf", 0.3003, 0.2591, 0.7554], ["Hf", 0.7544, 0.9009, 0.8226], ["O", 0.7903, 0.1472, 0.9034], ["Sr", 0.9535, 0.1323, 0.9386], ["O", 0.6632, 0.0087, 0.8084], ["Sr", 0.5795, 0.2721, 0.715], ["O", 0.9747, 0.9957, 0.6032], ["O", 0.6009, 0.7713, 0.6006], ["O", 0.7102, 0.3568, 0.9608], ["O", 0.6857, 0.7921, 0.7217], ["O", 0.3798, 0.7173, 0.6652], ["Hf", 0.8415, 0.2295, 0.6766], ["O", 0.893, 0.2307, 0.5991], ["Sr", 0.5401, 0.6366, 0.6869], ["Sr", 0.6325, 0.5801, 0.6175], ["O", 0.5297, 0.3114, 0.9174], ["Sr", 0.3143, 0.2479, 0.9451], ["O", 0.9347, 0.4457, 0.8622], ["Sr", 0.4238, 0.575, 0.8852], ["O", 0.5082, 0.4844, 0.9625], ["O", 0.8179, 0.0584, 0.8542], ["O", 0.8793, 0.9322, 0.9067], ["Sr", 0.6525, 0.9264, 0.7554], ["O", 0.1984, 0.1848, 0.7896], ["O", 0.7977, 0.6765, 0.9623], ["O", 0.0933, 0.7732, 0.7742], ["O", 0.4957, 0.0341, 0.7422], ["O", 0.2816, 0.1506, 0.8487], ["O", 0.6224, 0.612, 0.9124], ["Sr", 0.7316, 0.2118, 0.8567], ["O", 0.9937, 0.2115, 0.6571], ["Sr", 0.6111, 0.7539, 0.9454], ["O", 0.2092, 0.5736, 0.9065], ["Sr", 0.4009, 0.8021, 0.8122], ["O", 0.2138, 0.0371, 0.745], ["Sr", 0.35, 0.3876, 0.8218], ["O", 0.3293, 0.2181, 0.6031], ["O", 0.574, 0.4452, 0.6582], ["Sr", 0.5885, 0.1269, 0.9319], ["Sr", 0.645, 0.581, 0.7577], ["O", 0.9738, 0.6159, 0.6586], ["O", 0.6824, 0.7838, 0.8574], ["O", 0.0465, 0.0055, 0.9623], ["O", 0.4358, 0.1069, 0.9728], ["Hf", 0.2195, 0.6599, 0.9409], ["Sr", 0.0692, 0.1382, 0.8647], ["O", 0.6671, 0.3666, 0.6007], ["Sr", 0.507, 0.206, 0.6341], ["O", 0.8599, 0.6578, 0.6011], ["Hf", 0.9806, 0.558, 0.7764], ["O", 0.7362, 0.5256, 0.7102], ["Sr", 0.3715, 0.7668, 0.6202], ["O", 0.7119, 0.7928, 0.7885], ["O", 0.5147, 0.4201, 0.8612], ["O", 0.3555, 0.7499, 0.7646], ["O", 0.1889, 0.7507, 0.8445], ["O", 0.3805, 0.4758, 0.7722], ["Hf", 0.7322, 0.9423, 0.8872], ["O", 0.1533, 0.3247, 0.9608], ["Sr", 0.9431, 0.4227, 0.9093], ["Sr", 0.9895, 0.8122, 0.9316], ["Sr", 0.752, 0.0039, 0.6214], ["O", 0.2485, 0.2199, 0.9005], ["O", 0.866, 0.3237, 0.771]]}, "definitions": "The barrier for holes is the channel's valence edge less the insulator's, and that for electrons is the insulator's conduction edge less the channel's. By our own rule, the glass's valence edge passes over one filled level for every 20 anions, which in oxides usually puts it 0.2 to 0.7 eV under the highest, and with nitrogen can put it further. Its conduction edge passes over up to as many empty levels that are spread over fewer than ten atoms.", "run_times": ["r²SCAN and HSE06 on the channel's crystal (4 atoms): 11 s on 16 vCPUs (Intel Xeon).", "melt, quench and vibrations of the glass with PET-MAD, 6 runs (99 atoms): 1,727 to 2,499 s each on 4 vCPUs (AMD EPYC).", "r²SCAN relaxation of the glass in the DFT code, 6 runs (99 atoms): 224 to 1,028 s each on 16 vCPUs (AMD EPYC, Intel Xeon).", "levels of the glass in the DFT code, once with HSE06 and twice with dielectric-dependent PBE0, 6 runs (99 atoms): 492 to 1,170 s each on 16 vCPUs (AMD EPYC, Intel Xeon).", "melt and quench of the insulator on the channel with PET-MAD, 10 runs (283 atoms): 1,116 to 3,912 s each on 16 vCPUs (AMD EPYC).", "r²SCAN relaxation of the stack in the DFT code, 10 runs (373 atoms): 439 to 1,441 s each on 16 vCPUs (Intel Xeon)."]}